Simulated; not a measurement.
{"formula": "Y8GeAs3Te4", "space_group": "R-3m", "property": "orbital make-up of the electronic states", "method": {"name": "r²SCAN+rVV10, with Löwdin's projections of the states", "program": "our DFT code", "known_error": "In our tests on 61 crystals, our DFT code and VASP agreed within 0.05 eV on a centre and 1 point on a share nine times in ten, but another choice of orbitals often changes a share by 10 to 60% of itself, and typically moves a centre by 0.1 eV, or by 0.3 for an early metal's d and 0.7 for a metal's p."}, "notes": ["Our DFT code projects the states on free atoms' orbitals, made orthogonal by Löwdin's method, and our own script averages over energy, so counts and shares are approximate.", "A shell's centre is the mean energy of the middle 80% of its filled states, over all its element's atoms, and its marks are the means around their 10% and 90% points. Its count includes its share of the bonds, so a formally empty shell has one too.", "Energies are from the Fermi level, and states are counted down to −17 eV. A shell may have gaps between its marks, so its centre is a mean and needn't be a level. Weight in a distant band can pull a mark far out, and the centre too.", "Densities of states are of both spins, and are converged to about 5%, except beside narrow peaks and in dips. Those at the Fermi level are averaged over about 0.1 eV, so beside a steep edge they take in its tail.", "The rest of the states lies in shells that aren't named, such as most elements' outer s, or in no orbital, as between the atoms. Most metals' empty p shells aren't projected on, so their neighbours' counts and shares take in part of that weight.", "The d shell of Y is wide enough to take in part of the neighbours' states, so its weight in the filled states and at the Fermi level can be too high.", "These states are calculated without spin–orbit coupling, which would split Te 5p."], "values": {"filled_shells": {"Y 4d": {"electrons_per_atom": 2.0, "centre_eV": null, "lower_mark_eV": null, "upper_mark_eV": -0.6}, "Ge 4s": {"electrons_per_atom": 1.3, "centre_eV": -8.54, "lower_mark_eV": -8.6, "upper_mark_eV": -7.6}, "Ge 4p": {"electrons_per_atom": 3.3, "centre_eV": -2.05, "lower_mark_eV": -3.8, "upper_mark_eV": -1.5}, "As 4s": {"electrons_per_atom": 1.5, "centre_eV": -11.37, "lower_mark_eV": -11.5, "upper_mark_eV": -11.0}, "As 4p": {"electrons_per_atom": 4.0, "centre_eV": -3.28, "lower_mark_eV": -4.6, "upper_mark_eV": -2.5}, "Te 5s": {"electrons_per_atom": 1.6, "centre_eV": -12.48, "lower_mark_eV": -12.8, "upper_mark_eV": -11.9}, "Te 5p": {"electrons_per_atom": 4.6, "centre_eV": -4.11, "lower_mark_eV": -5.3, "upper_mark_eV": -2.7}}, "states_at_the_fermi_level_per_eV_per_atom": 0.34, "mean_states_per_eV_per_atom_in_ranges_from_the_fermi_level": {"−1.5 to 0 eV": 0.15, "−0.3 to 0 eV": 0.29, "0 to 0.3 eV": 0.38, "0 to 1.5 eV": 0.49}, "shares_at_the_fermi_level_percent": {"Y 4d": 84, "Te 5p": 6, "As 4p": 3, "Ge 4p": 2, "the rest": 5}, "states_at_the_fermi_level_per_eV_per_atom_of_its_element": {"Y 4d": 0.58, "Ge 4s": 0.003, "Ge 4p": 0.094, "As 4s": 0.004, "As 4p": 0.062, "Te 5s": 0.003, "Te 5p": 0.079}}, "structure": {"cell": {"a": 8.398, "c": 21.062}, "sites": [["Y", "6c", 0, 0, 0.2601], ["Y", "18h", 0.1653, 0.8347, 0.0732], ["Ge", "3a", 0, 0, 0], ["As", "9e", 0.5, 0, 0], ["Te", "3b", 0, 0, 0.5], ["Te", "9d", 0.5, 0, 0.5]], "relaxed_in": "r²SCAN+rVV10", "starting_structure": "a calculated one from the Alexandria database"}, "ground_state": {"method": "r²SCAN+rVV10", "program": "our DFT code", "energy_above_hull_meV_per_atom": 3, "magnetic_order": "none"}, "notes_on_the_results": {"notes": ["Part of Y 4d lies far down, among the s bands, which pull its lower mark down to −9.0 eV, and can pull its centre too, which comes out at −3.33 eV, so neither is given as a value.", "Within 1.5 eV of the Fermi level the density of states, per eV and atom and averaged over about 0.1 eV, is highest (0.76) at the upper end of that range. Within 1.5 eV of the Fermi level it is lowest (0.034) at −1.15 eV."]}, "run_times": {"this_property": ["Our DFT code, r²SCAN+rVV10 single point with density of states (16 atoms, 5×5×5 k-mesh, 10×10×10 k-mesh for the density of states): 43 s on 16 vCPUs (AMD EPYC)."]}}